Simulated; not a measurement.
{"step": "H2O* → OH* + H*", "covered_by": "Cl*, 7 in the cell, or 6.9 a nm²", "face": "Ru(0001)", "about": "Part of a network of reactions for the thermal atomic layer deposition of Ru on itself. The slab was cut from the crystal at rev-vdW-DF2's lattice (a = 2.711, c = 4.276 Å), and is 6.4 Å thick, with its lowest 50% of atoms held. In rev-vdW-DF2's tests of this slab with Cl, CO and an adatom, a finer k-mesh than the energies' moved an energy of adsorption by up to 0.01 eV (0.5%), a wider cell (where the site was the same) by 0.01 eV (0.6%), and more held layers by 0.07 eV (3.3%), where the percentages are of those energies' mean size.", "method": "Plane-wave PAW DFT in our DFT code. rev-vdW-DF2 made the structures and vibrations, from starts that learned potentials proposed, and r²SCAN+rVV10, optB88-vdW and RPBE are single points on those structures. optB88-vdW is close kin to rev-vdW-DF2, so their agreement shows little. RPBE has no dispersion, so it binds large fragments too weakly, to the slab and to each other. A star marks what is adsorbed. Energies are electronic, with no zero-point energy unless they say so. PET-MAD ran with D3 dispersion. The slab is Ru64, with its lowest 32 atoms held, in a cell of 1.02 nm² by 22.5 Å, with a dipole correction. Its k-mesh is 2×2 shifted for structures and 3×3 shifted for energies, which are extrapolated from a Gaussian smearing of 0.2 eV. Each energy had a search for lower electronic states. rev-vdW-DF2's also tested for a magnet, and the other methods have spin only where it found one. In a bond or a structure the slab's atoms are marked (s) and the layer's (l), and z is from the slab's highest atom under the layer alone. Atoms count as bonded within 1.22 times the sum of their covalent radii plus 0.1 Å, and hollows of different stacking aren't told apart. Wavenumbers are with the slab held still, so by the reduced mass the stretch of a bond to one of its atoms is too low, by up to about half where that atom is much the lighter. The layer is held still too, so the stretch of a heavy atom's bond to one of its light atoms can be several times too low. The layer's copies are spectators, and whatever the equation names is added to them. Every structure has that same count, which stay whole on the slab but are arranged anew, and its energy is taken against the layer alone, as its own search arranged it, which needn't be the lowest way. What is added can squeeze the spectators into the rest of a small cell, which can cost more than on a wide face at this coverage. Only a metal atom that is added, bare or in a complex, may bond to spectators, and not if one of its ligands is their like. Any other bond to one counts as another species, and so as another step. Whether such a layer would form, or last at a process's temperature, isn't tested here. Each reactant and product is at its lowest found, in a cell of its own with the whole layer.", "the_layer_alone_in_rev-vdW-DF2": {"copies_by_their_bonds": {"Cl to 2 Ru": 6, "Cl to 3 Ru": 1}}, "search": "The learned potential PET-MAD began 18 scans and 40 guesses with the bonds half made, tried tops in 64 further arrangements of the spectators, and refined the lowest. DFT tried 3 of its lowest paths, and a lower one may exist. Moves between sites, of the spectators too, are taken to be faster than the step.", "known_errors": ["Against 15 barriers of small molecules on Ru, Rh, Ir and NiAl, derived from measurements (three are those of functionals that match molecular beams, one of them RPBE), the mean absolute error was 0.41 eV (46% of the mean size) in rev-vdW-DF2, 0.50 (55%) in r²SCAN+rVV10, 0.35 (39%) in optB88-vdW and 0.16 (18%) in RPBE. On average rev-vdW-DF2 put the 7 from the gas 0.56 eV (77%) too low, the 5 splittings on the surface 0.29 eV (31%) too low and the 3 recombinations 0.28 eV (22%) too high. In rev-vdW-DF2, 29 differences between them of over 0.2 eV (0.87 on average) were 58% off, and 86% had the right sign. So rev-vdW-DF2 missed our pass mark (0.2 eV and 25%, with differences under 50% off and 85% right in sign). RPBE met it. Trends between faces are barely tested. No measured case had a halogen, a precursor or a large ligand, or was on Mo or a silicide.", "That check is of clean faces. Among spectators only two values were checked, water's binding among O on Ru and CO's barrier to burning among O on Rh (with 0.44 of a layer, against the measured 0.5), and the mean absolute error was 0.18 eV (20% of the mean size) in rev-vdW-DF2, 0.33 (37%) in r²SCAN+rVV10, 0.18 (21%) in optB88-vdW and 0.27 (30%) in RPBE. These are too few for a pass.", "A lower arrangement may exist. A fragment that is no step's reactant has seldom had such a start.", "Of 161 random states and tops on covered faces, a search twice as long from another seed found one lower by over 0.1 eV for 29 (18%), by 1.12 eV at most, and only a higher one for 25. It found one for 1 of the 2 that had none.", "In 14 random cases with no spin in the narrower cells, VASP's r²SCAN+rVV10 gave the saddles' heights over their two ends within 0.008 eV of this program's on average (1.0% of their mean size), and 0.04 eV at worst."], "outcome": "The top is a saddle that was converged on DFT's forces, with a negative curvature along its mode. DFT relaxations from its two sides gave the structures before and after it. Those could stop at 0.05 eV/Å, so either may be a shelf and no true minimum.", "top_above_the_reactants_eV": {"covered": {"rev-vdW-DF2": 1.31, "r²SCAN+rVV10": 1.4, "optB88-vdW": 1.39, "RPBE": 1.45, "range": "0.14 eV, 10% of their mean size (0.09 eV without RPBE)"}, "clean": {"rev-vdW-DF2": 0.81, "r²SCAN+rVV10": 0.87, "optB88-vdW": 0.84, "RPBE": 0.89}}, "top_above_the_free_molecule_eV": {"covered": {"rev-vdW-DF2": 0.58, "r²SCAN+rVV10": 0.52, "optB88-vdW": 0.62, "RPBE": 1.28, "range": "0.76 eV, 101% of their mean size (0.10 eV without RPBE)", "signs": "agree"}, "clean": {"rev-vdW-DF2": 0.2, "r²SCAN+rVV10": 0.12, "optB88-vdW": 0.23, "RPBE": 0.72}}, "top_above_the_products_eV": {"covered": {"rev-vdW-DF2": 0.68, "r²SCAN+rVV10": 0.78, "optB88-vdW": 0.72, "RPBE": 0.65, "range": "0.13 eV, 18% of their mean size (0.10 eV without RPBE)"}, "clean": {"rev-vdW-DF2": 1.34, "r²SCAN+rVV10": 1.49, "optB88-vdW": 1.33, "RPBE": 1.17}}, "reaction_energy_eV": {"covered": {"rev-vdW-DF2": 0.63, "r²SCAN+rVV10": 0.62, "optB88-vdW": 0.67, "RPBE": 0.81, "range": "0.19 eV, 28% of their mean size (0.05 eV without RPBE)", "signs": "agree"}, "clean": {"rev-vdW-DF2": -0.53, "r²SCAN+rVV10": -0.62, "optB88-vdW": -0.49, "RPBE": -0.28}}, "rise_of_the_top_from_the_clean_face_eV": {"rev-vdW-DF2": 0.38, "r²SCAN+rVV10": 0.4, "optB88-vdW": 0.39, "RPBE": 0.57, "range": "0.19 eV, 44% of their mean size (0.02 eV without RPBE)", "signs": "agree"}, "rates": {"about": "By transition-state theory, at kT/h over the highest in free energy of the top and the two sides, with no tunnelling, diffusion or count of equivalent paths. Where two fragments meet, a constant is per site, and is to be multiplied by both coverages. The adsorbate's atoms vibrate harmonically on a rigid slab, with imaginary modes and those under 50 cm⁻¹ raised to that, which understates the entropy of what is loosely bound. They leave out the layer's own vibrations and the entropy of its arrangements.", "°C": [200, 300, 400], "forward": {"rev-vdW-DF2_zero_point_change_to_the_top_eV": -0.22, "rev-vdW-DF2_prefactor_over_the_top_at_300_°C_per_s": "1.4e+13", "log10_rate_constant_per_s": {"rev-vdW-DF2": [1.5, 3.6, 5.1], "r²SCAN+rVV10": [0.5, 2.8, 4.4], "optB88-vdW": [0.6, 2.9, 4.5], "RPBE": [-0.1, 2.3, 4.0], "range": [1.6, 1.3, 1.1], "range_without_RPBE": [1.0, 0.8, 0.7]}}, "backward": {"rev-vdW-DF2_zero_point_change_to_the_top_eV": -0.1, "rev-vdW-DF2_prefactor_over_the_top_at_300_°C_per_s": "2.2e+13", "log10_rate_constant_per_s": {"rev-vdW-DF2": [7.1, 8.3, 9.1], "r²SCAN+rVV10": [6.0, 7.4, 8.4], "optB88-vdW": [6.6, 7.9, 8.8], "RPBE": [7.4, 8.5, 9.3], "range": [1.4, 1.1, 0.9], "range_without_RPBE": [1.1, 0.9, 0.7]}}, "from_the_gas": {"about": "Of an ideal gas that is trapped at every collision, and then either leaves or takes this step, on 15 sites a nm². It assumes a free way to where the path begins, which may be a ready hole in the layer, so the real chance may be orders of magnitude lower.", "collisions_per_site_and_s_at_10_Pa": [19000.0, 17000.0, 16000.0], "log10_chance_per_collision_if_the_way_in_is_free": {"rev-vdW-DF2": [-8.1, -7.2, -6.5], "r²SCAN+rVV10": [-7.5, -6.7, -6.1], "optB88-vdW": [-8.6, -7.6, -6.8], "RPBE": [-15.6, -13.4, -11.8], "range": [8.1, 6.7, 5.7], "range_without_RPBE": [1.1, 0.9, 0.7]}}}, "in_rev-vdW-DF2": {"apart": {"H2O*": "O to 1 Ru", "H*": "H to 3 Ru", "OH*": "O to 2 Ru"}, "along_the_path": {"before": {"eV_against_the_top_on_the_structures_mesh": -1.1, "parting_O1–H2_Å": 0.98, "bonded": "O to 1 Ru"}, "top": {"eV_against_the_top_on_the_structures_mesh": 0.0, "parting_O1–H2_Å": 1.5, "bonded": "O to 1 Ru; H to 2 Ru"}, "after": {"eV_against_the_top_on_the_structures_mesh": -0.31, "parting_O1–H2_Å": 2.28, "bonded": "O to 1 Ru; H to 2 Ru"}}, "at_the_top": {"bonds_to_the_slab_Å": {"O1–Ru(s)": [2.05], "H2–Ru(s)": [1.91, 2.01]}, "own_bonds_Å": {"O1–H3": 0.99}, "bader_charge_e": -0.34, "bader_charges_e": {"O1": -0.98, "H2": 0.08, "H3": 0.56}, "work_function_eV": {"the_layer_alone": 5.51, "with_it": 5.58}, "wavenumbers_cm-1": "1039i 182 221 440 480 731 861 904 3352", "to_the_nearest_spectators_Å": ["H3–Cl(l) 2.15", "H2–Cl(l) 3.05", "H2–Cl(l) 3.11"], "structure_Å": "O1 0.00 0.00 2.01; H2 0.22 -1.25 1.21; H3 0.88 0.21 2.41; Ru(s) 0.13 0.39 0.00; Ru(s) -1.22 -1.99 0.00; Ru(s) 1.51 -2.00 0.03; Cl(l) 2.91 0.92 2.29; Cl(l) 2.62 -2.96 1.99; Cl(l) -2.34 -2.85 1.97"}}, "run_times": ["a search for a fragment's layers with the learned potential PET-MAD (77 atoms): 969 s on 16 vCPUs (AMD EPYC).", "anneals by molecular dynamics, and relaxations with a learned potential, and not DFT (71 atoms): 131 s on one shared H100.", "relaxations with a learned potential, and not DFT (71 atoms): 1 s on one shared H100.", "rev-vdW-DF2 relaxation of a slab in our DFT code, 4 runs (71 atoms): 69 to 85 s each on 16 vCPUs (AMD EPYC).", "rev-vdW-DF2 single point on a slab in our DFT code, with a search for lower electronic states, 3 runs (71 to 74 atoms): 17 to 337 s each on 16 vCPUs (AMD EPYC).", "a search for a fragment's poses with the learned potential PET-MAD (67 atoms): 61 s on 16 vCPUs (AMD EPYC).", "a search for a step's saddles with the learned potential PET-MAD, 2 runs (67 to 74 atoms): 296 to 1,444 s each on 16 vCPUs (AMD EPYC).", "a search for a fragment's poses among spectators with the learned potential PET-MAD (74 atoms): 298 s on 16 vCPUs (AMD EPYC).", "rev-vdW-DF2 search for a saddle and its ends in our DFT code, with the learned potential PET-MAD choosing the steps (74 atoms): 690 s on 16 vCPUs (AMD EPYC).", "r²SCAN+rVV10 single point on a slab in our DFT code, with a search for lower electronic states, 2 runs (71 to 74 atoms): 113 to 396 s each on 16 vCPUs (AMD EPYC, Intel Xeon).", "optB88-vdW single point on a slab in our DFT code, with a search for lower electronic states, 2 runs (71 to 74 atoms): 39 to 143 s each on 16 vCPUs (AMD EPYC, Intel Xeon).", "RPBE single point on a slab in our DFT code, with a search for lower electronic states, 2 runs (71 to 74 atoms): 28 to 51 s each on 16 vCPUs (AMD EPYC).", "rev-vdW-DF2 force constants of an adsorbate by finite differences in our DFT code (74 atoms): 478 s on 16 vCPUs (Intel Xeon)."]}